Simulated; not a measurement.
{"formula": "Ba2CrSbO6", "space_group": "Fm-3m", "property": "phonon spectrum", "method": {"name": "harmonic phonons by finite displacements in r²SCAN+U", "program": "The DFT code for the forces and phonopy 4.13 for the interpolation, with our own scripts for the force constants and sums", "known_error": "In our tests of r²SCAN on magnetic insulators, mostly with a U, the highest optical frequency at Γ, without any longitudinal shift, was typically 1% from the measured one and at worst 35% (17 crystals), and the entropy, which lacks the spins' part, up to 22% too low (4)."}, "notes": ["The force constants are from frozen waves at 4 distinct wavevectors, on a superlattice that is at least 11 Å across.", "Its magnetic state has less symmetry than its space group, as has any distortion that comes with it, which can split modes, and where it makes two kinds of one named point, the softer is listed.", "The LO–TO splitting is from Born charges and ε∞ found by perturbation theory with PBEsol+U, on the crystal as relaxed in PBEsol+U, with a U of 2.8 eV on Cr, so the longitudinal modes and the highest frequency are less sure than the rest.", "The sums over the modes are given whether or not the crystal survives to each temperature, and leave out anharmonicity, thermal expansion and the spins' part.", "An instability between the calculated wavevectors could be missed, as could a weak one to a uniform strain.", "The Debye temperature is that of a Debye spectrum with the same mean frequency, and can lie far from the usual one, which rests on the sound waves.", "The dispersion's lines are in the reciprocal axes of the conventional cell, and run from Γ up to the wave that doubles the primitive cell. A point with * is interpolated, which is least sure for the lowest branches, and can make a real mode imaginary. At ζ = 0 the longitudinal modes have their shift for that direction. The moments make some equivalent directions unlike. Each line is only one of those, and its indices don't say which.", "The values leave out spin–orbit coupling.", "The remaining notes are on the crystal's structure and ground state.", "In our tests on oxides, the gap in r²SCAN with a U missed measured ones by 0.5 eV on average, and was about as often too wide as too narrow.", "r²SCAN+U can choose the wrong magnetic order, or give one to a crystal that really has none."], "structure": {"cell": {"a": 8.066}, "sites": [["Ba", "8c", 0.25, 0.25, 0.25], ["Cr", "4a", 0, 0, 0], ["Sb", "4b", 0.5, 0.5, 0.5], ["O", "24e", 0.2523, 0, 0]], "relaxed_in": "r²SCAN+U (U = 1 eV on Cr)", "starting_structure": "a calculated one from the Alexandria database"}, "values": {"has_imaginary_modes": false, "highest_frequency_cm-1": 744, "optical_frequencies_at_gamma_cm-1": [133, 133, 133, 151, 154, 154, 159, 159, 159, 274, 274, 274, 286, 286, 286, 330, 330, 330, 372, 372, 373, 511, 511, 566, 566, 566, 744], "frequencies_at_zone_boundary_cm-1": {"L": [101, 101, 112, 112, 120, 124, 187, 187, 211, 212, 213, 215, 238, 275, 285, 287, 297, 297, 333, 333, 349, 350, 424, 428, 485, 485, 581, 581, 723, 731], "X": [108, 108, 108, 115, 115, 158, 165, 165, 180, 198, 239, 254, 254, 273, 273, 301, 301, 307, 325, 325, 361, 361, 427, 451, 515, 558, 562, 562, 680, 723]}, "dispersion_cm-1": {"(ζ, 0, 0)": {"ζ = 0": [0, 0, 0, 133, 133, 133, 151, 154, 154, 159, 159, 169, 274, 274, 274, 286, 286, 328, 330, 330, 372, 372, 373, 408, 511, 511, 566, 566, 689, 744], "ζ = 1/2*": [78, 78, 117, 121, 126, 126, 160, 160, 168, 193, 204, 205, 276, 280, 280, 291, 291, 291, 324, 324, 371, 372, 400, 428, 513, 518, 563, 564, 694, 739], "ζ = 1": [108, 108, 108, 115, 115, 158, 165, 165, 182, 198, 240, 254, 254, 272, 273, 301, 302, 307, 325, 326, 361, 361, 426, 452, 516, 558, 562, 562, 680, 723]}, "(ζ, ζ, 0)": {"ζ = 0": [0, 0, 0, 133, 133, 133, 151, 154, 154, 159, 159, 169, 274, 274, 274, 286, 286, 328, 330, 330, 372, 372, 373, 408, 511, 511, 566, 566, 689, 744], "ζ = 1/2*": [87, 97, 111, 121, 127, 132, 170, 189, 199, 207, 212, 214, 256, 270, 286, 290, 291, 315, 324, 325, 357, 359, 419, 430, 486, 520, 561, 581, 710, 732], "ζ = 1": [108, 108, 108, 115, 115, 158, 165, 165, 180, 198, 239, 254, 254, 273, 273, 301, 301, 307, 325, 325, 361, 361, 427, 451, 515, 558, 562, 562, 680, 723]}, "(ζ, ζ, ζ)": {"ζ = 0": [0, 0, 0, 133, 133, 133, 151, 154, 154, 159, 159, 169, 274, 274, 274, 286, 286, 328, 330, 330, 372, 372, 373, 408, 511, 511, 566, 566, 689, 744], "ζ = 1/4*": [64, 64, 110, 125, 127, 127, 170, 170, 171, 178, 185, 186, 262, 285, 286, 295, 295, 308, 317, 317, 367, 368, 397, 421, 496, 497, 575, 575, 701, 743], "ζ = 1/2": [101, 101, 112, 112, 120, 124, 187, 187, 211, 212, 213, 215, 238, 275, 285, 287, 297, 297, 333, 333, 349, 350, 424, 428, 485, 485, 581, 581, 723, 731]}}, "density_of_states": {"bin_width_cm-1": 40, "percent_of_modes": [0, 1, 11, 8, 12, 7, 8, 14, 10, 3, 6, 1, 5, 2, 6, 0, 0, 4, 3]}, "mean_frequency_cm-1": 312, "mean_frequency_by_element_cm-1": {"Ba": 124, "Cr": 273, "Sb": 244, "O": 393}, "debye_temperature_of_the_mean_frequency_K": 599, "widest_gap_cm-1": 99, "branch_groups": [{"branches": 24, "range_cm-1": [0, 452], "kinetic_energy_percent": {"O": 51, "Ba": 25, "Cr": 12, "Sb": 12}}, {"branches": 4, "range_cm-1": [485, 581], "kinetic_energy_percent": {"O": 97}}, {"branches": 2, "range_cm-1": [680, 744], "kinetic_energy_percent": {"O": 96}}], "zero_point_energy_meV_per_atom": 58.1, "vibrational_free_energy_meV_per_atom": {"50 K": 58, "100 K": 56, "200 K": 46, "298 K": 28, "600 K": -65, "1000 K": -246}, "vibrational_entropy_J_per_K_mol_atoms": {"50 K": 1.1, "100 K": 5.1, "200 K": 14.0, "298 K": 21.4, "600 K": 36.9, "1000 K": 49.2}, "isochoric_heat_capacity_J_per_K_mol_atoms": {"50 K": 3.0, "100 K": 9.0, "200 K": 16.7, "298 K": 20.2, "600 K": 23.5, "1000 K": 24.4}, "isochoric_specific_heat_at_298_K_J_per_g_K": 0.372, "mean_on_site_force_constant_N_per_m": {"Ba": 140, "Cr": 248, "Sb": 538, "O": 171}, "rms_displacement_along_one_axis_at_298_K_Å": {"Ba": 0.066, "Cr": 0.056, "Sb": 0.047, "O": 0.078}, "rms_displacement_along_one_axis_at_0_K_Å": {"Ba": 0.033, "Cr": 0.036, "Sb": 0.027, "O": 0.057}}, "ground_state": {"method": "r²SCAN+U", "program": "dft", "energy_above_hull_meV_per_atom": 0, "magnetic_order": "antiferromagnetic"}, "notes_on_the_results": {"notes": ["The optical frequencies at Γ are without the shift of the longitudinal modes, which takes none above the highest.", "The zone's boundary is listed only where a wave doubles the cell. The softest mode there has 78% of its kinetic energy on Ba and 15% on Sb, and moves the atoms mostly across the wavevector. Ba moves furthest.", "The forces are those of its calculated antiferromagnetic order at 0 K."]}, "run_times": {"this_property": ["r²SCAN+U single point (20 atoms, 108 k-points, spin-polarised): 35 s on 4 vCPUs (AMD EPYC).", "r²SCAN+U single point, 29 runs (spin-polarised): from 16 s (20 atoms, 108 k-points) to 43 s (40 atoms, 54 k-points) on 16 vCPUs, summing to 15 min.", "PBEsol+U single point, 2 runs (20 atoms, spin-polarised): 9 s (36 k-points) and 23 s (150 k-points) on 4 vCPUs (AMD EPYC).", "PBEsol+U relaxation (20 atoms, 36 k-points, spin-polarised, 5 steps): 20 s on 4 vCPUs (AMD EPYC).", "PBEsol+U single point with band energies (20 atoms, 150 k-points, bands at 44 k-points, spin-polarised): 13 s on 16 vCPUs (AMD EPYC).", "PBEsol+U single point with band energies (20 atoms, 150 k-points, bands at 3 k-points, spin-polarised): 23 s on 4 vCPUs (AMD EPYC).", "PBEsol+U DFPT permittivity and Born charges with their ground state (20 atoms, 96 k-points, further k-points of its own for the field's response, spin-polarised): 37 s on 16 vCPUs (AMD EPYC).", "phonopy, phonon spectrum and thermal properties from given force constants (10 atoms): 3 s on 4 vCPUs (AMD EPYC).", "phonopy, phonon density of states from given force constants (10 atoms): 2 s on 4 vCPUs (AMD EPYC).", "phonopy, phonon dispersion from given force constants (10 atoms): 1 s on 4 vCPUs (AMD EPYC).", "Together these used 4.3 vCPU-hours."]}}